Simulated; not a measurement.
{"material": "amorphous SiO₂/largely crystalline HfO₂ with an oxide layer of 50% B and 50% V", "family": "dipole layers between amorphous silica and largely crystalline hafnia", "design": {"dopant": "B", "codopant": "V", "share": 50}, "added_cations_1e14_per_cm2": {"B": 3.63, "V": 3.63}, "method": "Learned potentials made this structure. NEP89 quenched the two films, and PET-MAD relaxed them, and then, with every mass set to 25 u, melted the middle of the stack at 5000 K, held it at 3200 K for 4.5 ps, cooled it to 1400 K in 9 ps and then to 100 K, and relaxed it. r²SCAN at 500 eV (PAW, Γ point, dipole correction) then relaxed it for up to 12 steps, towards 0.12 eV/Å. Atoms tagged 0 stayed where the potentials put them, and those tagged 2 moved as one body. The undoped stacks' and crystalline oxides' values were calculated beforehand in the DFT code, with the same PAW files. A threshold shift is the vacuum step of a blank, which is the same stack with a layer of HfO₂, less this stack's.", "check_against_measurements": "This method missed its check: for six elements, differences between mean shifts were 0.32 V off, where 0.25 was allowed and predicting no change gives 0.44. That supports a large change's direction, and not its size. The other quantities are unchecked. No measured shift was compared for B. No measured shift was compared for V.", "limits": "There is no silicon channel, gate metal or fixed charge, and the layer was put at the interface by hand. The potentials have no explicit long-range electrostatics. PET-MAD's energies favour large dipoles more than r²SCAN's do, so it probably exaggerates differences between layers. The slab's free faces can set its gap. The melt's height is fixed by an assumed volume for each oxide, which the added thickness mostly repeats.", "note": "This is one small glass. Its step scatters from glass to glass by 0.6 to 1.2 V, depending on the layer, so only the mean of many is a prediction. A state's shares are as the DFT code divides it among the atoms, and another division would give other shares.", "zero_of_the_shifts": "The blank only adds HfO₂ to HfO₂, which should shift nothing, yet its vacuum step lies 0.26 ± 0.05 V from that of the stack with no layer, for an unknown cause. So the zero of these shifts is unsure by about that much, and those from the blank were mostly more negative than the measured ones. This layer's mean shift is negative from the blank and positive from the stack with no layer, so the calculation doesn't show which way it moves a threshold.", "threshold_shift_of_all_cells_V": {"mean": -0.164, "standard_error": 0.074, "cells": 119, "mean_from_the_stack_with_no_layer": 0.111}, "r2SCAN": {"vacuum_step_hafnia_less_silica_eV": -1.639, "slab_gap_eV": 1.994, "highest_filled_state_shares": {"Si": 0.0, "O": 0.95, "Hf": 0.03, "B": 0.02, "V": 0.01}, "lowest_empty_state_shares": {"Si": 0.0, "O": 0.24, "Hf": 0.02, "B": 0.0, "V": 0.73}, "threshold_shift_V": -0.336, "largest_force_left_eV_per_angstrom": 0.694, "dopants": {"B": {"effective_coordination_number": 2.65, "oxygen_bond_angstrom": 1.343, "share_of_its_oxygens_on_Si": 0.18, "share_of_its_oxygens_on_Hf": 0.55}, "V": {"effective_coordination_number": 3.73, "oxygen_bond_angstrom": 1.715, "share_of_its_oxygens_on_Si": 0.13, "share_of_its_oxygens_on_Hf": 0.53}}, "Si_O_Si_bridges": 46, "oxygens_on_one_Si": 4, "O_O_bonds": 0}, "structure_from_the_learned_potentials": {"cell_angstrom": [10.5, 10.5, 29.0], "elements": "Si Si O O O Si O Si Si O O Si O O Si O O O O O O Si O O Si Si Si Si O O O Si O O O O Si O Si O O O O O Si O O O Si O O Si O Si O O Si O O O Si O Si O O O O O Si O Si O O O O Hf O Hf O Hf O O Hf O Hf Hf O O Hf O O O Hf O Hf O Hf O O O Hf O Hf O Hf Hf O Hf O O O O O O O O O O O O Hf O O O O Hf Hf O O Hf O O O Hf Hf Hf O Hf O O Hf O O O O O B O O O O V O O O O B O B O O O V V O O B V", "tags": "011011000100011110110110101111011001110111111100100100111010000011000100212111112222122221121212211111221112212111212121221212121222212221112211111111111111111111111111", "positions_angstrom": [[5.265, 9.789, 6.081], [7.589, 5.739, 9.093], [1.735, 5.89, 13.627], [4.364, 3.748, 6.486], [8.686, 5.303, 10.212], [1.339, 4.72, 12.583], [2.082, 4.79, 7.137], [4.171, 7.804, 8.095], [0.012, 1.104, 6.808], [3.619, 9.578, 11.786], [4.382, 6.175, 7.814], [0.307, 8.926, 5.817], [2.952, 1.602, 7.291], [9.712, 1.299, 12.948], [9.074, 8.859, 11.095], [8.095, 3.346, 12.986], [6.824, 5.533, 12.205], [5.263, 8.869, 7.459], [9.806, 3.052, 10.929], [10.292, 9.385, 12.003], [6.665, 4.502, 8.607], [4.2, 8.169, 11.287], [1.79, 2.931, 9.034], [0.81, 10.486, 5.92], [0.324, 0.127, 12.916], [8.231, 9.89, 6.054], [3.13, 6.729, 13.672], [6.885, 6.981, 11.523], [2.702, 3.91, 12.302], [1.661, 0.703, 12.238], [0.596, 0.721, 8.306], [6.804, 3.907, 12.202], [0.213, 3.761, 13.264], [3.448, 6.298, 5.446], [4.139, 8.991, 5.155], [8.277, 7.72, 11.909], [3.015, 0.492, 11.367], [6.832, 3.127, 10.743], [2.056, 1.378, 8.624], [3.387, 7.019, 12.091], [9.435, 8.302, 9.624], [9.085, 6.327, 16.506], [6.698, 6.816, 9.911], [5.345, 3.576, 12.821], [10.081, 4.495, 10.217], [3.986, 1.719, 11.682], [1.498, 8.148, 5.026], [10.365, 4.466, 8.613], [9.573, 2.85, 12.54], [6.758, 9.815, 5.395], [2.825, 8.132, 7.236], [5.8, 3.462, 9.518], [8.307, 6.558, 7.906], [2.994, 7.885, 5.629], [4.026, 7.98, 9.689], [2.702, 0.492, 9.778], [4.095, 3.316, 11.807], [8.932, 0.849, 6.445], [3.672, 7.174, 18.282], [9.318, 9.075, 5.128], [3.603, 5.219, 6.706], [0.397, 2.699, 6.698], [4.455, 2.186, 7.093], [5.073, 0.924, 6.256], [4.484, 3.981, 10.345], [0.703, 5.23, 11.149], [5.297, 2.321, 8.492], [10.45, 8.149, 7.235], [1.056, 3.74, 7.807], [5.71, 8.023, 11.881], [9.045, 8.014, 8.065], [8.076, 9.159, 7.487], [2.038, 5.683, 23.914], [5.615, 9.739, 20.321], [9.033, 5.683, 23.911], [9.212, 7.823, 17.721], [5.515, 6.984, 20.005], [3.673, 5.814, 19.869], [3.825, 9.694, 18.391], [7.315, 0.602, 19.837], [9.026, 2.874, 23.97], [2.032, 0.433, 23.92], [0.284, 1.725, 23.548], [0.288, 0.471, 21.965], [9.05, 3.326, 18.511], [9.04, 9.562, 22.451], [9.038, 0.434, 23.922], [0.284, 3.197, 22.162], [3.785, 6.973, 23.547], [5.267, 4.592, 16.692], [4.188, 1.97, 17.349], [5.535, 8.123, 23.974], [7.37, 5.993, 19.854], [5.531, 0.432, 23.907], [2.123, 8.513, 18.534], [7.293, 0.466, 21.964], [2.036, 4.31, 22.443], [3.578, 4.218, 18.562], [1.969, 7.177, 20.105], [1.926, 9.082, 16.415], [5.428, 3.468, 18.509], [7.331, 7.447, 18.361], [9.031, 4.308, 22.445], [7.271, 5.719, 21.965], [0.405, 5.879, 19.956], [3.872, 0.57, 19.852], [6.438, 0.751, 15.675], [5.528, 4.313, 22.447], [2.038, 2.875, 23.971], [0.819, 6.811, 17.771], [2.035, 8.125, 23.973], [0.211, 2.095, 18.365], [1.937, 9.854, 20.213], [5.55, 1.795, 19.708], [7.29, 8.443, 22.162], [9.097, 4.59, 20.29], [5.53, 5.681, 23.925], [9.009, 9.873, 20.215], [3.773, 0.464, 21.959], [2.003, 4.627, 20.418], [5.536, 9.554, 22.444], [5.528, 2.873, 23.971], [0.233, 9.668, 18.061], [3.786, 8.44, 22.154], [9.289, 7.055, 19.644], [3.78, 1.724, 23.541], [2.049, 2.962, 17.821], [3.782, 3.187, 22.146], [5.431, 4.528, 20.297], [7.284, 6.972, 23.549], [0.288, 8.443, 22.152], [0.29, 5.72, 21.96], [7.278, 3.193, 22.152], [0.125, 0.598, 19.787], [0.288, 6.977, 23.543], [2.037, 9.561, 22.445], [3.79, 5.716, 21.963], [5.442, 8.274, 18.472], [1.682, 1.376, 16.388], [0.316, 4.597, 18.315], [7.281, 1.727, 23.543], [9.04, 8.123, 23.974], [5.561, 7.325, 16.496], [7.231, 4.454, 18.566], [4.189, 2.024, 14.691], [2.402, 1.825, 19.47], [6.862, 10.329, 10.444], [9.557, 0.842, 16.279], [7.727, 1.715, 17.928], [8.38, 9.226, 16.437], [4.403, 5.968, 14.35], [4.613, 1.077, 15.858], [0.602, 10.181, 14.471], [8.936, 1.879, 20.092], [8.082, 10.167, 10.874], [7.284, 5.444, 15.284], [0.983, 5.451, 17.364], [1.804, 4.761, 16.598], [2.91, 9.043, 15.449], [2.92, 8.108, 14.484], [5.72, 10.488, 10.053], [6.73, 10.039, 18.085], [0.584, 0.123, 16.206], [7.688, 0.276, 16.759], [8.779, 3.973, 16.543], [3.897, 10.005, 15.509], [8.402, 5.187, 16.117], [5.616, 5.859, 15.675]]}, "structure_after_r2SCAN": {"cell_angstrom": [10.5, 10.5, 29.0], "elements": "Si Si O O O Si O Si Si O O Si O O Si O O O O O O Si O O Si Si Si Si O O O Si O O O O Si O Si O O O O O Si O O O Si O O Si O Si O O Si O O O Si O Si O O O O O Si O Si O O O O Hf O Hf O Hf O O Hf O Hf Hf O O Hf O O O Hf O Hf O Hf O O O Hf O Hf O Hf Hf O Hf O O O O O O O O O O O O Hf O O O O Hf Hf O O Hf O O O Hf Hf Hf O Hf O O Hf O O O O O B O O O O V O O O O B O B O O O V V O O B V", "tags": "011011000100011110110110101111011001110111111100100100111010000011000100212111112222122221121212211111221112212111212121221212121222212221112211111111111111111111111111", "positions_angstrom": [[5.265, 9.789, 6.081], [7.553, 5.765, 9.083], [1.418, 5.852, 13.553], [4.364, 3.748, 6.486], [8.639, 5.332, 10.202], [1.226, 4.619, 12.536], [2.082, 4.79, 7.137], [4.171, 7.804, 8.095], [0.012, 1.104, 6.808], [3.611, 9.629, 11.797], [4.382, 6.175, 7.814], [0.307, 8.926, 5.817], [2.952, 1.602, 7.291], [9.546, 1.204, 12.759], [8.999, 8.845, 11.062], [8.045, 3.344, 12.976], [6.781, 5.518, 12.172], [5.263, 8.869, 7.459], [9.667, 3.017, 10.838], [10.255, 9.318, 11.943], [6.665, 4.502, 8.607], [4.046, 8.172, 11.286], [1.788, 2.927, 9.038], [0.81, 10.486, 5.92], [0.23, 0.114, 12.793], [8.231, 9.89, 6.054], [2.752, 6.757, 13.579], [6.766, 6.973, 11.507], [2.676, 3.973, 12.282], [1.579, 0.707, 12.158], [0.596, 0.721, 8.306], [6.747, 3.899, 12.2], [0.189, 3.551, 13.182], [3.448, 6.298, 5.446], [4.139, 8.991, 5.155], [8.112, 7.792, 11.896], [2.966, 0.511, 11.335], [6.786, 3.11, 10.748], [2.056, 1.378, 8.624], [3.042, 7.139, 12.031], [9.412, 8.249, 9.628], [8.523, 6.058, 16.557], [6.632, 6.832, 9.887], [5.292, 3.56, 12.82], [9.994, 4.47, 10.181], [3.909, 1.764, 11.595], [1.498, 8.148, 5.026], [10.365, 4.466, 8.613], [9.466, 2.776, 12.444], [6.758, 9.815, 5.395], [2.825, 8.132, 7.236], [5.784, 3.471, 9.512], [8.307, 6.558, 7.906], [2.994, 7.885, 5.629], [3.967, 7.999, 9.681], [2.693, 0.454, 9.747], [4.052, 3.347, 11.782], [8.932, 0.849, 6.445], [2.95, 7.05, 18.164], [9.318, 9.075, 5.128], [3.603, 5.219, 6.706], [0.397, 2.699, 6.698], [4.455, 2.186, 7.093], [5.073, 0.924, 6.256], [4.475, 4.028, 10.332], [0.618, 5.15, 11.121], [5.297, 2.321, 8.492], [10.45, 8.149, 7.235], [1.056, 3.74, 7.807], [5.505, 7.873, 11.924], [9.045, 8.014, 8.065], [8.076, 9.159, 7.487], [1.277, 5.479, 23.811], [4.912, 9.549, 20.202], [8.273, 5.479, 23.807], [8.531, 7.636, 17.712], [4.797, 6.776, 19.865], [2.966, 5.678, 19.738], [3.144, 9.528, 18.341], [6.578, 0.364, 19.689], [8.266, 2.67, 23.867], [1.272, 0.228, 23.817], [-0.476, 1.52, 23.445], [-0.472, 0.267, 21.861], [8.33, 3.106, 18.498], [8.279, 9.358, 22.347], [8.278, 0.23, 23.818], [-0.477, 2.993, 22.058], [3.025, 6.769, 23.443], [4.68, 4.585, 16.621], [4.295, 1.802, 16.932], [4.774, 7.919, 23.87], [6.631, 5.771, 19.75], [4.77, 0.228, 23.803], [1.431, 8.405, 18.46], [6.532, 0.262, 21.861], [1.276, 4.106, 22.34], [2.854, 4.271, 18.261], [1.249, 7.041, 20.037], [1.363, 9.027, 16.365], [4.602, 3.275, 18.379], [6.64, 7.229, 18.269], [8.27, 4.104, 22.341], [6.511, 5.515, 21.861], [-0.311, 5.724, 19.882], [3.237, 0.4, 19.768], [6.155, 0.456, 15.28], [4.768, 4.108, 22.344], [1.277, 2.671, 23.868], [0.102, 6.714, 17.728], [1.275, 7.921, 23.869], [-0.356, 1.985, 18.601], [1.226, 9.851, 20.099], [4.955, 1.609, 19.587], [6.529, 8.239, 22.058], [8.371, 4.379, 20.214], [4.77, 5.477, 23.822], [8.233, 9.592, 20.112], [3.013, 0.26, 21.856], [1.253, 4.387, 20.237], [4.775, 9.35, 22.34], [4.767, 2.669, 23.868], [-0.45, 9.475, 18.031], [3.026, 8.235, 22.05], [8.544, 6.846, 19.638], [3.02, 1.519, 23.437], [1.22, 3.054, 17.807], [3.022, 2.983, 22.042], [4.589, 4.317, 20.208], [6.524, 6.768, 23.445], [-0.472, 8.239, 22.048], [-0.471, 5.516, 21.856], [6.517, 2.989, 22.048], [-0.703, 0.317, 19.727], [-0.472, 6.772, 23.439], [1.276, 9.357, 22.342], [3.029, 5.512, 21.859], [4.739, 8.095, 18.319], [1.073, 1.44, 16.438], [-0.51, 4.503, 18.208], [6.52, 1.522, 23.439], [8.28, 7.919, 23.87], [4.947, 7.278, 16.372], [6.474, 4.136, 18.559], [3.767, 1.769, 14.335], [2.339, 1.879, 18.944], [6.856, 10.355, 10.379], [9.076, 0.576, 16.071], [7.362, 1.297, 17.806], [7.82, 8.953, 16.332], [4.018, 5.929, 14.184], [4.358, 0.894, 15.502], [0.469, 10.254, 14.365], [8.152, 1.646, 20.071], [8.089, 10.193, 10.76], [6.757, 5.338, 15.231], [0.119, 5.381, 17.216], [0.913, 4.698, 16.427], [2.422, 8.98, 15.444], [2.445, 8.041, 14.486], [5.7, 10.482, 10.024], [5.983, 9.837, 17.838], [0.15, 0.078, 16.084], [7.117, -0.015, 16.604], [8.06, 3.72, 16.522], [3.433, 9.884, 15.576], [7.795, 4.966, 16.103], [5.093, 5.789, 15.583]]}, "run_times": ["melt and quench of 2 cells with the learned potential PET-MAD, 64 runs (168 atoms): 3,073 to 8,856 s each on 4 vCPUs (AMD EPYC, Intel Xeon).", "r²SCAN relaxation, 128 runs (168 atoms): 133 to 904 s each on 16 vCPUs (AMD EPYC, Intel Xeon).", "HSE06 single point, 4 runs (168 atoms): 426 to 1,150 s each on 16 vCPUs (AMD EPYC, Intel Xeon)."]}